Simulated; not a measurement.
{"formula": "V2Ru3Si2", "space_group": "R3m", "property": "electric field gradients and quadrupole couplings", "method": {"name": "r²SCAN", "program": "dft", "known_error": "In our tests on 74 crystals, 83 quadrupole couplings of various elements lay typically 10% from the measured ones, and within 25% four times in five, though small ones can be far off."}, "notes": ["The gradients are for atoms at rest. Vzz is the tensor's principal value of largest size. A coupling is the size of eQVzz/h, for the isotope's tabulated quadrupole moment Q (Stone, IAEA, INDC(NDS)-0833, 2021). A site's number counts its element's sites in the structure's order."], "caution": "The crystal's structure or ground state is in some doubt; see the notes after the results.", "values": {"sites": {"V1": {"Vzz_1e21_V_per_m2": -5.66, "asymmetry": 0.0, "Vzz_axis": "along c (towards a neighbouring Ru)", "isotope": "51V", "quadrupole_coupling_size_MHz": 7.12, "highest_NQR_line_MHz": 1.53}, "V2": {"Vzz_1e21_V_per_m2": 4.97, "asymmetry": 0.0, "Vzz_axis": "along c (towards a neighbouring Ru)", "isotope": "51V", "quadrupole_coupling_size_MHz": 6.25, "highest_NQR_line_MHz": 1.34}, "Ru1": {"Vzz_1e21_V_per_m2": 2.5, "asymmetry": 0.0, "isotope": "101Ru", "quadrupole_coupling_size_MHz": 27.8, "highest_NQR_line_MHz": 8.33}, "Ru2": {"Vzz_1e21_V_per_m2": 0.2, "asymmetry": 0.0, "isotope": "101Ru", "quadrupole_coupling_size_MHz": 2.25, "highest_NQR_line_MHz": 0.676}, "Ru3": {"Vzz_1e21_V_per_m2": -1.38, "asymmetry": 0.0, "isotope": "101Ru", "quadrupole_coupling_size_MHz": 15.4, "highest_NQR_line_MHz": 4.62}, "Si1": {"Vzz_1e21_V_per_m2": 2.96, "asymmetry": 0.0}, "Si2": {"Vzz_1e21_V_per_m2": -1.86, "asymmetry": 0.0}}}, "structure": {"cell": {"a": 4.103, "c": 19.985}, "sites": [["V", "3a", 0, 0, 0], ["V", "3a", 0, 0, 0.4884], ["Ru", "3a", 0, 0, 0.1198], ["Ru", "3a", 0, 0, 0.6185], ["Ru", "3a", 0, 0, 0.8696], ["Si", "3a", 0, 0, 0.2515], ["Si", "3a", 0, 0, 0.74]], "relaxed_in": "r²SCAN", "starting_structure": "a calculated one from the Open Quantum Materials Database"}, "ground_state": {"method": "r²SCAN", "program": "dft", "energy_above_hull_meV_per_atom": 49, "magnetic_order": "none"}, "notes_on_the_results": {"notes": ["By Löwdin's projections, V1's d orbitals hold 3.79 electrons, and dxy + dx²−y² − (dxz + dyz)/2 − dz² is −0.10, with z along the axis of Vzz; V2's d orbitals hold 3.77 electrons, and dxy + dx²−y² − (dxz + dyz)/2 − dz² is +0.08, with z along the axis of Vzz. These counts move charge from anions to cations, so they compare only between sites with like neighbours, and to about 0.03 electron. A positive imbalance makes Vzz more positive, but uneven p orbitals, which aren't counted, often outweigh it.", "At Ru1, Ru2, Ru3, Si1 and Si2, a coarser mesh of k-points may change the gradient by up to a quarter, or by 0.04 × 10²¹ V/m² where it is small.", "The remaining notes are on the crystal's structure and ground state.", "The ground state's bands, in r²SCAN, touch or overlap only slightly, and that functional can close a real gap."]}, "run_times": {"this_property": ["r²SCAN single point with electric field gradients (7 atoms, 4,000 k-points): 24 s on 16 vCPUs (AMD EPYC).", "r²SCAN single point with electric field gradients (7 atoms, 2,048 k-points): 45 s on 4 vCPUs (AMD EPYC).", "r²SCAN single point (7 atoms, 864 k-points): 23 s on 4 vCPUs (AMD EPYC).", "Together these used 11 vCPU-minutes."]}}